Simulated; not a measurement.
{"formula": "Hf2TaCo", "space_group": "P4/mmm", "property": "orbital make-up of the electronic states", "method": {"name": "r²SCAN, with Löwdin's projections of the states", "program": "our DFT code", "known_error": "In our tests on 61 crystals, our DFT code and VASP agreed within 0.05 eV on a centre and 1 point on a share nine times in ten, but another choice of orbitals often changes a share by 10 to 60% of itself, and typically moves a centre by 0.1 eV, or by 0.3 for an early metal's d and 0.7 for a metal's p."}, "notes": ["Our DFT code projects the states on free atoms' orbitals, made orthogonal by Löwdin's method, and our own script averages over energy, so counts and shares are approximate.", "A shell's centre is the mean energy of the middle 80% of its filled states, over all its element's atoms, and its marks are the means around their 10% and 90% points. Its count includes its share of the bonds, so a formally empty shell has one too.", "Energies are from the Fermi level, and states are counted down to −12 eV, or −17 for Hf 5d and Ta 5d. A shell may have gaps between its marks, so its centre is a mean and needn't be a level. Weight in a distant band can pull a mark far out, and the centre too.", "Densities of states are of both spins, and are converged to about 5%, except beside narrow peaks and in dips. Those at the Fermi level are averaged over about 0.1 eV, so beside a steep edge they take in its tail.", "The rest of the states lies in shells that aren't named, such as most elements' outer s, or in no orbital, as between the atoms. Most metals' empty p shells aren't projected on, so their neighbours' counts and shares take in part of that weight.", "These states are calculated without spin–orbit coupling, which would split Hf 5d and Ta 5d.", "The remaining notes are on the crystal's structure and ground state.", "r²SCAN puts the magnetic metals Cr, Fe and Co too low in energy beside many of their compounds, so one that has been made can seem unstable, most of all where that element is among its competing phases.", "r²SCAN can give a metal moments that are too large, or that the real one lacks, and can choose the wrong order."], "values": {"filled_shells": {"Hf 5d": {"electrons_per_atom": 3.1, "centre_eV": -2.22, "lower_mark_eV": -4.2, "upper_mark_eV": -0.5}, "Ta 5d": {"electrons_per_atom": 4.0, "centre_eV": -1.79, "lower_mark_eV": -3.7, "upper_mark_eV": -0.5}, "Co 3d": {"electrons_per_atom": 7.8, "centre_eV": -2.42, "lower_mark_eV": -3.8, "upper_mark_eV": -1.3}}, "states_at_the_fermi_level_per_eV_per_atom": 0.78, "mean_states_per_eV_per_atom_in_ranges_from_the_fermi_level": {"−1.5 to 0 eV": 0.97, "−0.3 to 0 eV": 0.64, "0 to 0.3 eV": 0.77, "0 to 1.5 eV": 0.89}, "shares_at_the_fermi_level_percent": {"Hf 5d": 49, "Ta 5d": 23, "Co 3d": 8, "the rest": 20}, "states_at_the_fermi_level_per_eV_per_atom_of_its_element": {"Hf 5d": 0.76, "Ta 5d": 0.73, "Co 3d": 0.25}}, "structure": {"cell": {"a": 3.132, "c": 7.327}, "sites": [["Hf", "2g", 0, 0, 0.2794], ["Ta", "1c", 0.5, 0.5, 0], ["Co", "1d", 0.5, 0.5, 0.5]], "relaxed_in": "r²SCAN", "starting_structure": "a calculated one from the Alexandria database"}, "ground_state": {"method": "r²SCAN", "program": "our DFT code", "energy_above_hull_meV_per_atom": 80, "magnetic_order": "ferromagnetic"}, "notes_on_the_results": {"notes": ["Within 1.5 eV of the Fermi level the density of states, per eV and atom and averaged over about 0.1 eV, is highest (1.76) at −1.40 eV. Within 1.5 eV of the Fermi level it is lowest (0.63) at −0.20 eV."]}, "run_times": {"this_property": ["Our DFT code, r²SCAN single point with density of states (4 atoms, 605 k-points, 3,969-point k-mesh for the density of states, spin-polarised): 64 s on 4 vCPUs (AMD EPYC)."]}}